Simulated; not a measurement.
{"fragment": "cyclo[CH2CHCHCHCHCH]", "formula": "C6H7", "face": "RuAl(100)", "about": "Part of a network of reactions for the thermal atomic layer deposition of RuAl on itself. The slab was cut from the crystal at rev-vdW-DF2's lattice (a = 2.993 Å), and is 8.8 Å thick, with its lowest 57% of atoms held and Al outermost. In rev-vdW-DF2 it had the lowest surface energy of 8 endings of 5 low-index faces that aren't polar, each in its smallest cell, at chemical potentials midway between those of the film's equilibria with its two neighbouring solids. In rev-vdW-DF2's tests of this slab with Cl, CO and an adatom, a finer k-mesh than the energies' moved an energy of adsorption by up to 0.02 eV (0.9%), a wider cell (where the site was the same) by 0.02 eV (0.9%), and more held layers by 0.02 eV (1.2%), where the percentages are of those energies' mean size.", "method": "Plane-wave PAW DFT. rev-vdW-DF2 made the structures and vibrations, from starts that learned potentials proposed, and r²SCAN+rVV10, optB88-vdW and RPBE are single points on those structures. optB88-vdW is close kin to rev-vdW-DF2, so their agreement shows little, and RPBE has no dispersion, so it binds large fragments too weakly. A star marks what is adsorbed. Each fragment is alone in its cell on a clean face, where a film that grows is crowded and rough. Energies are electronic, with no zero-point energy unless they say so. The slab is Al48Ru36, with its lowest 48 atoms held, in a cell of 1.07 nm² by 25 Å, with a dipole correction. Its k-mesh is 2×2 shifted for structures and 3×3 for energies, which are extrapolated from a Gaussian smearing of 0.2 eV. Each energy had a search for lower electronic states. rev-vdW-DF2's also tested for a magnet, and the other methods have spin only where it found one. Free molecules and solids were relaxed in rev-vdW-DF2 too, in cells and meshes of their own, and each method has one cutoff for them and the slab. Atoms count as bonded within 1.22 times the sum of their covalent radii plus 0.1 Å, and hollows of different stacking aren't told apart. Wavenumbers are with the slab held still, so by the reduced mass the stretch of a bond to one of its atoms is too low, by up to about half where that atom is much the lighter.", "search": "The learned potential PET-MAD relaxed 112 starts, which were made by docking it at random sites. It then tried 96 changes to the lowest. Another learned potential relaxed 144 more starts. DFT relaxed 2 of the proposed structures.", "known_errors": ["Against 9 binding energies of H, O and small molecules on Ru, Rh and Ir, derived from measurements, the mean absolute error was 0.33 eV (29% of the mean size) in rev-vdW-DF2, 0.49 (43%) in r²SCAN+rVV10, 0.33 (29%) in optB88-vdW and 0.29 (25%) in RPBE. In rev-vdW-DF2, all of them were too strong. RPBE's error is mostly that of NH₃ and two alkanes, which it binds too weakly or not at all. In rev-vdW-DF2, 7 differences between them of over 0.2 eV (0.61 on average) were 25% off, and 100% had the right sign. So rev-vdW-DF2 missed our pass mark (0.2 eV and 25%, with differences under 50% off and 85% right in sign). Trends between faces are barely tested. No measured case had a halogen, a precursor or a large ligand, or was on Mo or a compound.", "A random 75 early fragments were searched again, about three times as hard and from another seed. In rev-vdW-DF2 that found a state over 0.1 eV lower (3% of a mean formation energy) in 6 of them, by at most 0.8 eV. The larger ones among them had had about 50 to 65 starts on PET-MAD, where later ones have 112."], "first_starts_that_became_something_else_on_PET-MAD": {"cyclo[CCHCH2CHCHCH]* + H*": 8, "[CH]1[CH][CH]2[CH][CH]2[CH2]1*": 3, "[CH]1[CH][CH]2[CH2][CH][CH]12*": 1}, "formation_energy_eV": {"reaction": "6 CH4(g) → cyclo[CH2CHCHCHCHCH]* + 8.5 H2(g)", "rev-vdW-DF2": 5.13, "r²SCAN+rVV10": 6.19, "optB88-vdW": 4.99, "RPBE": 6.87, "range": "1.88 eV, 32% of their mean size (1.20 eV without RPBE)", "signs": "agree"}, "in_rev-vdW-DF2": {"bonded": "C to 1 Al (×4)", "bonds_to_the_slab_Å": {"C3–Al(s)": [2.23], "C5–Al(s)": [2.05], "C10–Al(s)": [2.05], "C12–Al(s)": [2.21]}, "own_bonds_Å": {"C1–C3": 1.41, "C3–C5": 1.52, "C5–C7": 1.54, "C7–C10": 1.54, "C1–C12": 1.42, "C10–C12": 1.53}, "bader_charge_e": -2.13, "bader_charges_e": {"C1": -0.09, "C3": -0.42, "C5": -0.56, "C7": 0.05, "C10": -0.56, "C12": -0.43}, "work_function_eV": {"clean": 3.36, "with_it": 3.79}, "largest_move_of_a_slab_atom_Å": 0.23, "poses_and_their_eV_above_it_on_the_structures_mesh": [["C to 1 Al (×4)", 0.0], ["C to 1 Al", 0.3]], "structure_Å": "C1 0.00 0.00 2.44; H2 0.60 0.88 2.70; C3 0.67 -1.23 2.24; H4 1.68 -1.29 2.68; C5 -0.16 -2.50 2.17; H6 0.38 -3.30 2.71; C7 -1.54 -2.27 2.81; H8 -2.16 -3.18 2.72; H9 -1.41 -2.08 3.90; C10 -2.27 -1.07 2.17; H11 -3.21 -0.86 2.71; C12 -1.39 0.17 2.23; H13 -1.82 1.08 2.69; Al(s) 1.27 -0.72 0.15; Al(s) -0.32 -3.10 0.22; Al(s) -2.77 -1.46 0.22; Al(s) -1.19 0.92 0.16"}, "run_times": ["a search for a fragment's poses with the learned potential PET-MAD (97 atoms): 577 s on 16 vCPUs (AMD EPYC).", "relaxations with a learned potential, and not DFT (97 atoms): 12 s on one shared H100.", "rev-vdW-DF2 relaxation of a slab, 3 runs (84 to 97 atoms): 28 to 316 s each on 16 vCPUs (AMD EPYC).", "rev-vdW-DF2 single point on a slab, with a search for lower electronic states, 3 runs (84 to 97 atoms): 19 to 279 s each on 16 vCPUs (AMD EPYC).", "r²SCAN+rVV10 single point on a slab, with a search for lower electronic states, 2 runs (84 to 97 atoms): 89 to 152 s each on 16 vCPUs (AMD EPYC).", "optB88-vdW single point on a slab, with a search for lower electronic states, 2 runs (84 to 97 atoms): 42 to 51 s each on 16 vCPUs (AMD EPYC).", "RPBE single point on a slab, with a search for lower electronic states, 2 runs (84 to 97 atoms): 21 to 40 s each on 16 vCPUs (AMD EPYC).", "rev-vdW-DF2 force constants of an adsorbate by finite differences in the DFT code, 3 runs (97 atoms): 403 to 540 s each on 16 vCPUs (AMD EPYC)."]}